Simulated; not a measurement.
{"series": "Selective deposition: a molecule's loss from a layer of tBuCOOH [pivalic acid] on amorphous SiO₂ with 4.1 OH per nm², by each co-reactant", "what_changes": "the co-reactant", "about": "These values are gathered from the members' own records, and the series may have further members that aren't given here. A pair of members is compared in the methods that have both. The methods disagree on it if two put it in opposite orders, each by more than any stated margin, and it's otherwise too close to tell if one is within that margin. Signs are counted likewise. A percentage is null where the mean size is within the margin. Agreement between methods doesn't show that they're right.", "quantities": [{"quantity": "the energy of the fastest reaction's top, from the reactants, in eV", "methods_and_checks": ["Each member is the first loss from one small, full layer, of a molecule from its better-held half (or of the nearest pairs, for a disulfide). A molecule's going back as it came is left out of the losses by heat. Which sorts were searched depends on what lies near those molecules, such as a proton of the face's, so a difference between members may be their packings' doing. A lower path, or another reaction altogether, may exist. Plane-wave PAW DFT on slabs in the DFT code. Learned potentials proposed the structures, r²SCAN+rVV10 converged them, and any other method is a single point on those. Energies have no zero-point terms. The fastest of the searched reactions is taken for each member, by transition-state theory at 250 °C and 10 Pa, so its sort can change along the series. No rate can exceed the gas's collisions with a site. A star marks what is bound to the surface, and an amorphous face is one small patch, whose sites may not be typical. A product can fall back until its by-product leaves, or until a further step uses it up, which is assumed to take a second. An H atom that splits off an arriving molecule on a metal is assumed not to return. This method's transition states missed our check against measurements: r²SCAN+rVV10 put 18 of 19, mostly of small molecules on silicon and metals, lower against the gas than experiments do, and was off by 0.38 eV on average (76% of their mean size, or 3.7 decades in a rate at 250 °C), and rev-vdW-DF2 by 0.30 eV (59%). A second check judged r²SCAN+rVV10's mean errors by pass marks that we fixed beforehand. Its measurements are mostly of small molecules, and its desorptions mostly of weakly bound ones, near 200 K. The 55 free-energy barriers to desorption from metals were 22% off, mostly too high, which passes, but is no better than guessing one value for all (rev-vdW-DF2 was 30% off, mostly too low, and misses). Without Au and Ag r²SCAN+rVV10's error is 32%, which would miss. The 31 on bare oxides and graphite were 18% off, which passes (rev-vdW-DF2 was 29% off, and misses). The 20 prefactors of desorption were 1.5 decades off, mostly too high, which only just passes, but is no better than guessing one value for all. The 16 free-energy barriers to a first reaction on metals were 26% off, mostly too low, which misses (rev-vdW-DF2 was 26% off, mostly too low, and misses). The 14 free-energy barriers to a layer's decomposition on metals were 51% off, mostly too high, which misses, and is no better than guessing one value for all (rev-vdW-DF2 was 50% off, and misses). The worst was four times too high, in a perfect layer that left its fragments no free site, and 3 more layers gave no value. The 10 chances that a precursor reacts at a collision were 4.2 decades off, too high in 8, which misses, and is no better than guessing one value for all (rev-vdW-DF2 was 4.0 decades off, too high in 8, and misses). About half of those references are our estimates from the dose that saturates a face, whereas the calculation is for its best site. The 12 chances that H₂ or CH₄ reacts at a collision with a metal were 1.6 decades off, too high in 12, which passes (rev-vdW-DF2 was 1.0 decades off, too high in 10, and passes). The 43 full layers' densities were 27% off, which misses. On metals the outcome was right for 42 of 43 molecules that react on heating, and 18 of 27 that leave whole, which misses. Another 5 of its slowest cases hadn't ended. No rate was checked for a precursor of Mo, Ru or Hf, on a native oxide, or for any precursor on a layer. These are calculated steps on ideal slabs, and no forecast of whether or where a film grows, even where the methods agree. A rule that we built on such steps called 22 of 50 published cases of selective deposition rightly (44%), where always saying “no selectivity” gets 25."], "members": [{"member": "H₂ [hydrogen]", "note": "C₅H₉O₂* + H₂ → tBuCOOH + H*. The layer is crowded, in that its weakest molecule gains 0.4 eV less than a lone one in r²SCAN+rVV10. Any one molecule's loss can relieve that, so a fast loss may only thin the layer.", "r²SCAN+rVV10": 1.57, "rev-vdW-DF2": 1.46, "optB88-vdW": 1.54, "HSE06-D3(BJ)": 1.56, "ωB97M-V": 1.73}]}, {"quantity": "the fastest reaction's barrier from the bound molecule, in eV"}, {"quantity": "the fastest reaction's effective free-energy barrier G at 250 °C and 10 Pa, in eV, such that its rate for a site is (kT/h) exp(−G/kT)"}]}